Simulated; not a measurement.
{"formula": "ReIr3", "space_group": "P6_3/mmc", "property": "plasma frequency and Fermi velocity", "method": {"name": "r²SCAN", "program": "The DFT code and BoltzTraP2 26.3.1", "known_error": "In our tests on 28 metals, its plasma frequencies missed the measured ones by 13% in the median and were mostly too high, most of all in the magnets Fe and FeSn, at 1.7 and 2.6 times the measured."}, "notes": ["BoltzTraP2 interpolated the bands from 2376 irreducible k-points. The sums over the Fermi surface are at 300 K, without spin–orbit coupling. The plasma frequency is Drude's, unscreened. All electrons are taken to have one mean free path λ, which isn't calculated. Correlations that make electrons heavier are left out."], "values": {"plasma_frequency_eV": 5.68, "rms_fermi_velocity_1e5_m_per_s": 4.43, "resistivity_times_mean_free_path_1e-16_ohm_m2": 7.59, "lowest_plasma_frequency_eV": 5.43, "highest_plasma_frequency_eV": 5.8, "resistivity_times_mean_free_path_along_best_axis_1e-16_ohm_m2": 7.03, "resistivity_times_mean_free_path_along_worst_axis_1e-16_ohm_m2": 7.91}, "structure": {"cell": {"a": 5.49, "c": 4.367}, "sites": [["Re", "2c", "1/3", "2/3", 0.25], ["Ir", "6h", 0.8327, 0.6654, 0.25]], "relaxed_in": "r²SCAN", "starting_structure": "a calculated one from the Materials Project"}, "ground_state": {"method": "r²SCAN", "program": "dft", "energy_above_hull_meV_per_atom": 53, "magnetic_order": "none"}, "notes_on_the_results": {"notes": ["The plasma frequency is 5.80 eV in the ab plane and 5.43 along c, with a root mean square of 5.68. On their own k-mesh, these sums have 0.90 states per eV and atom at the Fermi level.", "The resistivity times λ is 7.91 × 10⁻¹⁶ Ω m² in the ab plane and 7.03 along c, with a harmonic mean of 7.59."]}, "run_times": {"this_property": ["r²SCAN single point with band energies, 2 runs (8 atoms, 441 k-points): 11 s (bands at 72 k-points) and 17 s (bands at 152 k-points) on 4 vCPUs (Intel Xeon).", "r²SCAN single point with band energies, 8 runs (8 atoms, 441 k-points): from 4 s (bands at 363 k-points) to 23 s (bands at 1,188 k-points) on 16 vCPUs, summing to 80 s.", "BoltzTraP2, band interpolation and Boltzmann transport, 5 runs (8 atoms, 9 bands): from 10 s (72 irreducible k-points) to 70 s (2,376 irreducible k-points) on 4 vCPUs (AMD EPYC), summing to 2.1 min.", "Together these used 32 vCPU-minutes."]}}